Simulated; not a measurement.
{"what": "Modifying a surface, as before an etch: added S, on bare Ru(10-10)", "coverage": "1 S atom in the cell, which is 1.1 per nm², or 1/8 for each (1×1) cell of the unreconstructed face", "series": "The coverage changes, through 1, 2, 4, 6, 8, 12 and 16 in the cell.", "method": "Plane-wave PAW DFT in our DFT code, with a smooth cutoff centred on 570 eV, a shifted 3×4 mesh, a dipole correction, and Gaussian smearing of 0.2 eV, extrapolated to zero. Slabs and gases were relaxed in r²SCAN+rVV10. RPBE and rev-vdW-DF2 are single points on the r²SCAN+rVV10 structures and lattice, and of those only rev-vdW-DF2 has dispersion. The cell keeps the untreated lattice, so a modified layer can be strained. Energies have no zero-point, thermal or spin–orbit terms, and none is a barrier. Each slab's energy had a search for lower electronic states, spin-polarised ones included. Each gas is the lowest of a few shapes, in each functional's own lowest spin, which needn't be the measured ground state.", "starting_surface": "Ru₆₄, over 91.7 Å². The slab was cut from the bulk crystal, with 8 atomic layers. The lowest 2 are held at the bulk's places.", "search": "Basin hopping with short anneals, on the learned potentials PET-MAD-XS and PET-MAD-S (1.6), which have no spin, tried 6,490 structures, with the added atoms on the surface, in its bonds and beneath it. The lowest structures with other added elements were also tried here, first on a learned potential. The surface's own atoms could move, but none was added or lost. A structure didn't count if a molecule had come off, if two like added atoms had bonded, if one lay among the held atoms, or if it stood over 6 Å above the starting top. DFT calculated 2 of them and relaxed 1, with PET-MAD-S choosing the optimiser's steps. The lowest in this cell needn't be the real surface's form, nor one that it can reach.", "known_errors": "This kind's check against measurements passed for structures, and missed for energies and levels. In r²SCAN+rVV10, 25 bond lengths of adatoms on metals, Si and Ge were off by a mean 1.3% (0.03 Å), and the commonest site was right in all 30 layers, though for I on Ni(100) the lowest structure was a rebuilt one, and not the measured overlayer. It overbound H, O, Cl and I on metals by a mean 12% of the bond to the free atom (0.41 eV in 14 cases, against a mark of 8%), and by 28% in the four with a halogen. On those 14, rev-vdW-DF2 erred by 12% and RPBE by 5%. They take the lowest calculated coverage, which can be below the measured one. In r²SCAN+rVV10, eight changes of a work function, ionisation energy or electron affinity were off by a mean 38% (0.51 eV, against a mark of 25%), and 11 of 12 measured signs were right. The largest error was 87% (2.6 eV), for O on diamond, where the search found a rebuilt layer that the real surface needn't have. Against nine measured enthalpies of reactions among main-group gases, the bare electronic energies were off by a mean 2% (0.16 eV) in r²SCAN+rVV10, 8% in RPBE, 5% in rev-vdW-DF2 and 2% in HSE06. Against four of tungsten's fluorides, which also lack spin–orbit coupling, r²SCAN+rVV10 overbound by a mean 7% (0.9 eV). Removal energies haven't been checked against measurements, and aren't etch rates. They can jump by several eV between coverages, with how well the hole heals. Of about 1,600 whose remaining atoms another calculation also reached, a fifth were over 10% lower with the rest in its lowest known form. RPBE's removal energies can be far below the others'. In one test each on Si, TiN and HfO₂, relaxing the slabs in RPBE at its own volume raised them by 1, 5 and 19% (up to 0.65 eV), which closed under a fifth of that difference. A second search, twice as hard and from another seed, ended over 0.05 eV a cell above or below the first in 3 of 78 plain overlayers, and in 33 of 76 rebuilt layers. Those 33 differed by a median 3% of the mean reaction energy (0.04 eV), and four by over 10%. On the same structures and one k-point, VASP differed from our DFT code by a mean 0.7% in both 173 reaction energies (0.01 eV) and 100 removal energies (0.03 eV).", "doubts": ["Some of these results are doubtful; see the notes after them."], "lowest_structure_in_r²SCAN+rVV10": "The added atoms lie on the surface, and break none of its back bonds.", "reaction_energies_eV (negative is downhill)": [{"reaction": "1/2 S₂(g) → S(surface)", "mean_from_the_starting_surface": {"r²SCAN+rVV10": -3.77, "RPBE": -3.02, "rev-vdW-DF2": -3.59}, "methods_on_its_sign": "they agree"}, {"reaction": "S(g) → S(surface)", "mean_from_the_starting_surface": {"r²SCAN+rVV10": -6.19, "RPBE": -5.36, "rev-vdW-DF2": -6.06}, "methods_on_its_sign": "they agree"}, {"reaction": "H₂S(g) → S(surface) + H₂(g)", "mean_from_the_starting_surface": {"r²SCAN+rVV10": -2.95, "RPBE": -2.25, "rev-vdW-DF2": -2.83}, "methods_on_its_sign": "they agree"}], "taking_off_an_atom": {"about": "The energy to take one atom of the surface into the gas, alone or with ligands from within 5 Å. PET-MAD-S ranked up to 12 unlike atoms that have enough within that reach, mostly with only their own and the nearest others, and DFT relaxed what the easiest of those left behind. That had no further search, so each value is an upper bound on its reaction's energy in this cell. A lone atom was taken from a modified site. Bonds and moves are net changes, since a like atom can drop into the hole. Only these products were tried.", "from_this_surface": [{"leaves_as": "Ru(g)", "its_unpaired_electrons_in_r²SCAN+rVV10": 4, "energy_eV": {"r²SCAN+rVV10": 7.9, "RPBE": 6.92, "rev-vdW-DF2": 8.27}, "methods_on_the_sign": "they agree", "bonds_cut": {"Ru–Ru": 8, "Ru–S": 1}, "atoms_tried": 2, "largest_move_of_the_rest_Å": 0.17, "doubts": ["Some of these results are doubtful; see the notes after them."], "notes_on_the_results": {"doubts": ["It's magnetic in r²SCAN+rVV10 (13.6 μB over all atoms) but hardly or not at all in RPBE, so that may be r²SCAN's known excess of magnetism.", "In r²SCAN+rVV10 the program warned of: unconfirmed state.", "In RPBE the program warned of: unconfirmed state.", "In rev-vdW-DF2 the program warned of: unconfirmed state."]}}], "from_the_starting_surface": [{"leaves_as": "Ru(g)", "its_unpaired_electrons_in_r²SCAN+rVV10": 4, "energy_eV": {"r²SCAN+rVV10": 7.91, "RPBE": 6.92, "rev-vdW-DF2": 8.22}, "methods_on_the_sign": "they agree", "bonds_cut": {"Ru–Ru": 8}, "atoms_tried": 3, "largest_move_of_the_rest_Å": 0.07, "doubts": ["Some of these results are doubtful; see the notes after them."], "notes_on_the_results": {"doubts": ["It's magnetic in r²SCAN+rVV10 (13.0 μB over all atoms) but hardly or not at all in RPBE, so that may be r²SCAN's known excess of magnetism.", "In r²SCAN+rVV10 the program warned of: unconfirmed state.", "In RPBE the program warned of: unconfirmed state.", "In rev-vdW-DF2 the program warned of: unconfirmed state."]}}]}, "the_modified_layer": {"about": "All in r²SCAN+rVV10, as means over each group. For the surface's own atoms, two numbers are the values before and after the modification. Bonds are judged by distance. A back bond joins two of the starting surface's atoms, other than H and terminal groups, and counts as broken once it's 25% longer or another atom has gone into it. ICOHP (more negative for a stronger covalent bond, and not a bond energy) and the bond order ICOBI come from our DFT code's own, still provisional projection, and compare only between bonds of the same elements. Bader's charges are left out where their basins are in doubt. Löwdin's depend on the projection, and show only trends.", "added_atoms": [{"atoms": "1 S, bonded to 4 Ru", "height_over_those_Å": 1.53, "Bader_charge_e": -0.55, "Löwdin_charge_e": -0.24, "S–Ru": {"length_Å": 2.391, "range_Å": [2.34, 2.44], "ICOHP_eV": -2.59, "ICOBI": 0.42}}], "lowest_and_highest_added_atom_over_the_starting_top_Å": [1.22, 1.22], "mean_distance_to_the_nearest_like_added_atom_Å": {"S": 8.5}, "the_surface's_atoms": [{"atoms": "4 Ru, bonded to 1 S of the added atoms", "rise_Å": 0.03, "Bader_charge_e": [-0.04, 0.08], "change_of_Löwdin_charge_e": 0.06, "size_of_the_Hirshfeld_moment_μB": [0.38, 0.15], "back_bonds_an_atom": {"before": 9.0, "kept": 9.0}, "kept_back_bonds": {"to": "Ru", "length_Å": [2.635, 2.655], "ICOHP_eV": [-1.6, -1.48], "ICOBI": [0.359, 0.326]}}], "broken_back_bonds_in_the_cell": 0, "the_cell's_net_and_summed_absolute_moments_μB": {"before": [-0.0, 13.8], "after": [-1.41, 13.5], "note": "6.8 of that last sum lies on the held atoms at the slab's back, and not in the modified layer."}}, "levels_eV": {"work_function_before_and_after": {"r²SCAN+rVV10": [4.86, 4.86], "RPBE": [4.57, 4.59], "rev-vdW-DF2": [5.01, 5.01]}, "its_change": {"r²SCAN+rVV10": 0.0, "RPBE": 0.02, "rev-vdW-DF2": 0.0}}, "other_structures": {"others_that_r²SCAN+rVV10_relaxed_to_within_0.01_to_0.2_eV_a_cell": 0}, "structure": {"about": "Relaxed in r²SCAN+rVV10, in Cartesian Å, and without its 32 deepest atoms.", "cell": [[10.788, 0.0, 0.0], [0.0, 8.504, 0.0], [0.0, 0.0, 27.0]], "added": ["S 5.39 5.31 10.86"], "others": ["Ru 5.39 3.18 9.68", "Ru 5.39 7.45 9.68", "Ru 2.66 3.15 9.65", "Ru 2.66 7.48 9.65", "Ru 8.12 3.15 9.65", "Ru 8.12 7.48 9.65", "Ru 0.00 3.20 9.63", "Ru 0.00 7.43 9.63", "Ru 4.01 5.31 8.97", "Ru 6.78 5.31 8.97", "Ru 4.06 1.06 8.96", "Ru 6.73 1.06 8.96", "Ru 9.43 5.31 8.95", "Ru 1.36 5.31 8.95", "Ru 9.45 1.06 8.95", "Ru 1.34 1.06 8.95", "Ru 4.03 3.20 7.43", "Ru 4.03 7.43 7.43", "Ru 6.76 3.20 7.43", "Ru 6.76 7.43 7.43", "Ru 9.44 7.44 7.42", "Ru 1.35 7.44 7.42", "Ru 9.44 3.19 7.42", "Ru 1.35 3.19 7.42", "Ru 5.39 1.06 6.66", "Ru 10.79 5.31 6.66", "Ru 8.09 1.06 6.65", "Ru 2.70 1.06 6.65", "Ru 5.39 5.31 6.65", "Ru 10.79 1.06 6.64", "Ru 2.68 5.31 6.63", "Ru 8.10 5.31 6.63"]}, "notes_on_the_results": {"doubts": ["It's magnetic in r²SCAN+rVV10 (13.5 μB over all atoms) but hardly or not at all in RPBE, so that may be r²SCAN's known excess of magnetism.", "Of the starting surface: It's magnetic in r²SCAN+rVV10 (13.8 μB over all atoms) but hardly or not at all in RPBE, so that may be r²SCAN's known excess of magnetism."]}, "run_times": ["r²SCAN+rVV10 relaxation of the starting surface in our DFT code, with other functionals' single points (64 atoms): 5,924 s on 16 vCPUs (AMD EPYC).", "r²SCAN+rVV10 relaxations of a gas in our DFT code, with other functionals' single points, 5 runs (1 to 3 atoms): 29 to 671 s each on 8 vCPUs (AMD EPYC).", "relaxations with the treatment undone, on the learned potential PET-MAD-S (1.6): 17 s on 32 vCPUs (AMD EPYC).", "r²SCAN+rVV10 relaxations of the surfaces that products leave behind, in our DFT code, with other functionals' single points, 2 runs (63 to 64 atoms): 2,002 to 9,142 s each on 32 vCPUs (AMD EPYC, Intel Xeon).", "basin hopping on the learned potentials PET-MAD-XS and PET-MAD-S (1.6), 2 runs (65 atoms): 465 to 712 s each on 16 vCPUs (Intel Xeon).", "r²SCAN+rVV10 relaxations of a coverage's candidates in our DFT code, with other functionals' single points (65 atoms): 2,618 s on 32 vCPUs (Intel Xeon).", "relaxations with a learned potential, and not DFT (65 atoms): 1 s on one shared H100."]}